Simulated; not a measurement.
{"formula": "Y4PdPt5", "space_group": "C2/m", "property": "Bader charges", "method": {"name": "r²SCAN, with Bader's analysis of the density", "program": "our DFT code", "known_error": "In our tests on over 100 crystals, our DFT code's and VASP's mean charges of an element differed by 0.01 e in the median, and by about 0.3 e at most, in perchlorates, where our DFT code's match a calculation with all the electrons."}, "notes": ["Sites are numbered by element in the order of the structure's list, and are given only where an element's atoms differ by 0.05 e or more.", "A Bader charge is not an oxidation state: in a salt it's usually smaller, and in an alloy it also counts how the atoms share the space.", "Our own script averages the atoms' charges, and gives any maximum of the density on a bond between two like atoms of a non-metal or metalloid to those atoms.", "Electrons between the atoms, as in an electride, count as an atom's unless the density has a maximum there.", "The values leave out spin–orbit coupling."], "values": {"mean_charges_e": {"Y": 1.79, "Pd": -0.46, "Pt": -1.34}, "charges_of_unlike_sites_e": {"Pt1": -0.84, "Pt2": -1.68, "Pt3": -1.24}, "mean_basin_volumes_Å3": {"Y": 14.6, "Pd": 19.2, "Pt": 25.3}}, "structure": {"cell": {"a": 16.773, "b": 4.389, "c": 5.607, "beta": 98.52}, "sites": [["Y", "4i", 0.1708, 0, 0.3274], ["Y", "4i", 0.3901, 0, 0.2045], ["Pd", "2a", 0, 0, 0], ["Pt", "2c", 0, 0, 0.5], ["Pt", "4i", 0.2317, 0, 0.8408], ["Pt", "4i", 0.4397, 0, 0.7266]], "relaxed_in": "r²SCAN", "starting_structure": "a calculated one from the Alexandria database"}, "ground_state": {"method": "r²SCAN", "program": "our DFT code", "energy_above_hull_meV_per_atom": 6, "magnetic_order": "none"}, "run_times": {"this_property": ["Our DFT code, r²SCAN single point with Bader charges (10 atoms, 480 k-points): 19 s on 16 vCPUs (AMD EPYC)."]}}